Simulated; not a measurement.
{"formula": "SrRuIrSi2", "space_group": "I-4m2", "property": "Mössbauer parameters", "of": {"nucleus": "99Ru"}, "method": {"name": "r²SCAN", "program": "dft", "known_error": "In our tests its isomer shifts missed 11 measured ones by 0.06 mm/s on average, of a range of 1.9."}, "notes": ["The parameters are for atoms at rest. Velocities are for the γ ray of 89.4 keV. The coupling is eQVzz, for the excited level's tabulated quadrupole moment Q of +231 mb (Stone, IAEA, INDC(NDS)-0833, 2021).", "The isomer shift is against Ru metal, from the density at the nucleus by a straight line that is fitted to the measured shifts of 11 sites. Four of those are complex ions, which we calculated in salts of our own choice. We haven't compared this nucleus's calculated couplings with measured ones.", "Spin–orbit coupling is left out, which can move the gradients at and beside Ir. In our tests it moved some heavy elements' by next to nothing, and Bi's in Bi₂Se₃ by over half."], "structure": {"cell": {"a": 4.184, "c": 10.329}, "sites": [["Sr", "2a", 0, 0, 0], ["Ru", "2c", 0, 0.5, 0.25], ["Ir", "2d", 0, 0.5, 0.75], ["Si", "4e", 0, 0, 0.3591]], "relaxed_in": "r²SCAN", "starting_structure": "a calculated one from the Alexandria database"}, "values": {"sites": {"Ru": {"isomer_shift_mm_per_s": -0.38, "quadrupole_coupling_mm_per_s": 0.25, "Vzz_1e21_V_per_m2": 3.24, "asymmetry": 0, "Vzz_axis": "along c"}}}, "ground_state": {"method": "r²SCAN", "program": "dft", "energy_above_hull_meV_per_atom": 0, "magnetic_order": "none"}, "notes_on_the_results": {"notes": ["By Löwdin's projections, Ru's d orbitals hold 7.56 electrons, and dxy + dx²−y² − (dxz + dyz)/2 − dz² is −0.28, with z along the axis of Vzz. These counts move charge from anions to cations, so they compare only between sites with like neighbours, and to about 0.03 electron. A positive imbalance makes Vzz more positive, but uneven p orbitals, which aren't counted, often outweigh it."]}, "run_times": {"this_property": ["r²SCAN single point with electric field gradients, 2 runs (5 atoms): 22 s (2,025 k-points) and 39 s (4,608 k-points) on 4 vCPUs (AMD EPYC).", "r²SCAN single point (5 atoms, 972 k-points): 15 s on 4 vCPUs (AMD EPYC).", "Together these used 5.1 vCPU-minutes."]}}